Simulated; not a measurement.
{"what": "Modifying a surface, as before an etch: O replaced by 2 F, on bare α-Al₂O₃(0001)", "coverage": "1 exchange in the cell, which is 0.7 per nm², or 1/7 for each (1×1) cell of the unreconstructed face", "series": "The coverage changes, through 1, 4, 7, 10 and 14 in the cell.", "method": "Plane-wave PAW DFT in our DFT code, with a smooth cutoff centred on 570 eV, a Γ-centred 2×2 mesh, a dipole correction, and Gaussian smearing of 0.02 eV, extrapolated to zero. Slabs and gases were relaxed in r²SCAN+rVV10. RPBE, rev-vdW-DF2 and HSE06 are single points on the r²SCAN+rVV10 structures and lattice, and of those only rev-vdW-DF2 has dispersion. The cell keeps the untreated lattice, so a modified layer can be strained. Energies have no zero-point, thermal or spin–orbit terms, and none is a barrier. Each slab's energy had a search for lower electronic states, spin-polarised ones included (a lighter one in HSE06). Each gas is the lowest of a few shapes, in each functional's own lowest spin, which needn't be the measured ground state.", "starting_surface": "Al₅₆O₈₄, over 137.0 Å². The slab was cut from the bulk crystal, with 4 Al–O₃–Al layers, of which the lowest is held. Its back is bare and relaxed.", "search": "Basin hopping with short anneals, on the learned potentials PET-MAD-XS and PET-MAD-S (1.6), which have no spin, tried 5,320 structures, with the added atoms on the surface, in its bonds and beneath it. The lowest structures at a neighbouring coverage (after a further search) and with other added elements were also tried here, first on a learned potential. The surface's own atoms could move, but none was added or lost beyond the exchange, which fixes only the net composition. A structure didn't count if a molecule had come off, if two like added atoms had bonded, if one lay among the held atoms, or if it stood over 6 Å above the starting top. DFT calculated 13 of them and relaxed 5, with PET-MAD-S choosing the optimiser's steps. The lowest in this cell needn't be the real surface's form, nor one that it can reach.", "known_errors": "This surface's values haven't been checked against measurements. On elemental metals, r²SCAN+rVV10 overbound 14 measured adatoms by a mean 12% of their bonds (0.41 eV), and RPBE erred by 5%. Against nine measured enthalpies of reactions among main-group gases, the bare electronic energies were off by a mean 2% (0.16 eV) in r²SCAN+rVV10, 8% in RPBE, 5% in rev-vdW-DF2 and 2% in HSE06. Against four of tungsten's fluorides, which also lack spin–orbit coupling, r²SCAN+rVV10 overbound by a mean 7% (0.9 eV). Removal energies haven't been checked against measurements, and aren't etch rates. They can jump by several eV between coverages, with how well the hole heals. Of about 1,600 whose remaining atoms another calculation also reached, a fifth were over 10% lower with the rest in its lowest known form. RPBE's removal energies can be far below the others'. In one test each on Si, TiN and HfO₂, relaxing the slabs in RPBE at its own volume raised them by 1, 5 and 19% (up to 0.65 eV), which closed under a fifth of that difference. A second search, twice as hard and from another seed, ended over 0.05 eV a cell above or below the first in 3 of 78 plain overlayers, and in 33 of 76 rebuilt layers. Those 33 differed by a median 3% of the mean reaction energy (0.04 eV), and four by over 10%. On the same structures and one k-point, VASP differed from our DFT code by a mean 0.7% in both 173 reaction energies (0.01 eV) and 100 removal energies (0.03 eV). Lower structures can still have been missed. A rebuilt layer's shift of levels depends on the structure that its search ended in, which all the methods share. In 76 such layers a second search moved it by a mean 22% (0.24 eV) in r²SCAN+rVV10, and by up to 2 eV, with a change of sign. It moved 78 plain overlayers' shifts by a mean 4%, and seven of those by 0.05 to 0.5 eV.", "lowest_structure_in_r²SCAN+rVV10": "Back bonds broken in the cell, besides those of the atoms that were exchanged: 0. Added atoms that lie beneath a neighbour: 1.", "reaction_energies_eV (negative is downhill)": [{"reaction": "O(surface) + 2 HF(g) → 2 F(surface) + H₂O(g)", "mean_from_the_starting_surface": {"r²SCAN+rVV10": -2.63, "RPBE": -2.4, "rev-vdW-DF2": -2.47, "HSE06": -2.43}, "methods_on_its_sign": "they agree"}, {"reaction": "O(surface) + F₂(g) → 2 F(surface) + 1/2 O₂(g)", "mean_from_the_starting_surface": {"r²SCAN+rVV10": -5.77, "RPBE": -5.44, "rev-vdW-DF2": -5.47, "HSE06": -5.63}, "methods_on_its_sign": "they agree"}], "the_modified_layer": {"about": "All in r²SCAN+rVV10, as means over each group. For the surface's own atoms, two numbers are the values before and after the modification. Bonds are judged by distance. A back bond joins two of the starting surface's atoms, other than H and terminal groups, and counts as broken once it's 25% longer or another atom has gone into it. ICOHP (more negative for a stronger covalent bond, and not a bond energy) and the bond order ICOBI come from our DFT code's own, still provisional projection, and compare only between bonds of the same elements. Bader's charges are left out where their basins are in doubt. Löwdin's depend on the projection, and show only trends.", "added_atoms": [{"atoms": "1 F, bonded to 1 Al", "height_over_those_Å": 1.63, "Bader_charge_e": -0.89, "Löwdin_charge_e": -0.55, "F–Al": {"length_Å": 1.65, "ICOHP_eV": -7.74, "ICOBI": 0.66}}, {"atoms": "1 F, bonded to 3 Al, with at least one of those over 0.6 Å above it", "height_over_those_Å": 0.51, "Bader_charge_e": -0.93, "Löwdin_charge_e": -0.42, "F–Al": {"length_Å": 1.943, "range_Å": [1.85, 2.1], "ICOHP_eV": -3.77, "ICOBI": 0.27}}], "lowest_and_highest_added_atom_over_the_starting_top_Å": [-0.13, 2.19], "mean_distance_to_the_nearest_like_added_atom_Å": {"F": 2.74}, "the_surface's_atoms": [{"atoms": "2 Al, bonded to 1 F of the added atoms", "rise_Å": -0.1, "Bader_charge_e": [2.6, 2.6], "change_of_Löwdin_charge_e": 0.02, "back_bonds_an_atom": {"before": 6.0, "kept": 5.0, "lost_in_the_exchange": 1.0}, "kept_back_bonds": {"to": "O", "length_Å": [1.902, 1.866], "ICOHP_eV": [-4.73, -5.1], "ICOBI": [0.389, 0.421]}}, {"atoms": "1 Al, bonded to 2 F of the added atoms", "rise_Å": 0.56, "Bader_charge_e": [2.55, 2.6], "change_of_Löwdin_charge_e": 0.05, "back_bonds_an_atom": {"before": 3.0, "kept": 2.0, "lost_in_the_exchange": 1.0}, "kept_back_bonds": {"to": "O", "length_Å": [1.687, 1.722], "ICOHP_eV": [-6.94, -6.35], "ICOBI": [0.701, 0.609]}}], "broken_back_bonds_in_the_cell": 0}, "levels_eV": {"about": "The edges are the highest filled and lowest empty levels on the mesh, from the vacuum over the top face. The whole slab's are often states of its untreated back. They are a thin slab's, which may be surface states, and aren't the bulk's ionisation energy or electron affinity.", "edges": {"r²SCAN+rVV10": {"before": {"whole_slab": [-6.65, -1.29]}, "after": {"whole_slab": [-7.02, -1.8]}}, "HSE06": {"before": {"whole_slab": [-7.37, -1.19]}, "after": {"whole_slab": [-7.81, -1.72]}}}, "rise_of_the_vacuum_level_over_the_held_atoms'_potential": {"r²SCAN+rVV10": 0.56, "RPBE": 0.55, "rev-vdW-DF2": 0.54, "HSE06": 0.57}}, "other_structures": {"others_that_r²SCAN+rVV10_relaxed_to_within_0.01_to_0.2_eV_a_cell": 0, "some_with_other_sites_or_bonds (which needn't be the next lowest)": [{"r²SCAN+rVV10_energy_above_this_one_eV_a_cell": 0.32, "added_atoms": "1 F bonded to 1 Al; 1 F bonded to 2 Al. Broken bonds of the surface's own: 0. New ones: 1."}]}, "structure": {"about": "Relaxed in r²SCAN+rVV10, in Cartesian Å, and without its 63 deepest atoms.", "cell": [[12.576, 0.0, 0.0], [-6.288, 10.891, 0.0], [0.0, 0.0, 26.0]], "added": ["F 4.47 5.83 10.95", "F 4.19 7.25 8.63"], "others": ["Al 4.50 5.56 9.33", "Al 0.00 7.25 8.80", "Al 8.97 4.16 8.79", "Al 0.90 2.59 8.79", "Al -4.52 8.80 8.78", "Al 5.39 1.04 8.78", "Al 3.59 10.37 8.74", "O -0.40 1.52 8.63", "O 5.11 2.70 8.63", "O 0.62 4.25 8.63", "O -1.31 6.19 8.63", "O 1.59 6.68 8.63", "O 6.97 0.44 8.63", "O 9.60 1.14 8.63", "O -2.20 10.86 8.63", "O -2.94 8.23 8.62", "O -2.03 3.57 8.62", "O 8.68 5.82 8.62", "O 7.67 3.09 8.62", "O -0.27 8.91 8.62", "O 2.32 9.26 8.62", "O 2.47 2.01 8.62", "O -4.78 10.46 8.62", "O 6.73 7.76 8.59", "O 3.22 4.66 8.59", "O 6.00 5.13 8.58", "O 5.15 9.73 8.58", "Al 8.07 1.57 7.76", "Al -1.80 9.33 7.76", "Al 7.14 6.21 7.76", "Al -0.90 4.67 7.76", "Al 0.00 0.01 7.76", "Al 3.60 3.13 7.76", "Al 2.65 7.76 7.70", "Al 1.82 5.18 7.50", "Al 6.26 3.65 7.48", "Al 10.77 2.08 7.48", "Al 0.89 9.85 7.48", "Al -2.71 6.74 7.48", "Al 2.70 0.52 7.48", "Al 5.45 8.33 7.35", "O 3.82 8.73 6.50", "O 8.38 0.09 6.49", "O 0.22 5.65 6.49", "O 11.17 0.47 6.48", "O 6.68 2.03 6.48", "O -0.62 3.22 6.48", "O -2.31 5.15 6.48", "O -0.68 10.31 6.48", "O -1.52 7.88 6.48", "O 3.88 1.65 6.48", "O 1.11 0.98 6.48", "O 9.19 2.53 6.48", "O 8.29 7.21 6.48", "O 2.19 3.59 6.48", "O -3.19 9.82 6.48", "O 2.98 6.35 6.47", "O 7.46 4.78 6.47", "O 1.29 8.26 6.46", "O 5.78 6.73 6.45", "O 4.70 4.06 6.44", "O 6.59 9.46 6.44", "Al 4.49 5.69 5.61", "Al 0.90 2.60 5.59", "Al 8.97 4.15 5.59", "Al 5.39 1.04 5.59", "Al -0.01 7.25 5.59", "Al 3.59 10.37 5.58", "Al -4.47 8.82 5.57", "Al -0.90 4.67 5.18", "Al 8.08 1.56 5.18", "Al -1.79 9.34 5.18", "Al 3.60 3.11 5.17", "Al 7.19 6.23 5.17", "Al 0.01 0.01 5.17", "Al 2.69 7.76 5.15"]}, "run_times": ["r²SCAN+rVV10 relaxation of the starting surface in our DFT code, with other functionals' single points (140 atoms): 652 s on 16 vCPUs (AMD EPYC).", "r²SCAN+rVV10 relaxations of a gas in our DFT code, with other functionals' single points, 4 runs (2 to 3 atoms): 143 to 1,851 s each on 8 vCPUs (AMD EPYC).", "relaxations with the treatment undone, on the learned potential PET-MAD-S (1.6): 122 s on 16 vCPUs (AMD EPYC 9755).", "HSE06 single points in our DFT code, from r²SCAN+rVV10's states, 2 runs (140 to 141 atoms): 30 to 32 s each on one H200.", "basin hopping on the learned potentials PET-MAD-XS and PET-MAD-S (1.6), 3 runs (141 atoms): 1,528 to 2,589 s each on 16 vCPUs (AMD EPYC).", "r²SCAN+rVV10 relaxations of a coverage's candidates in our DFT code, with other functionals' single points (141 atoms): 1,768 s on 16 vCPUs (Intel Xeon).", "relaxations with a learned potential, and not DFT, 2 runs (141 atoms): 1 to 3 s each on one shared H100.", "a look for atoms to remove, on the learned potential PET-MAD-S (1.6): 1 s on 16 vCPUs (AMD EPYC)."]}